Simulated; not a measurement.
{"formula": "LiCaPaS4", "space_group": "Imma", "property": "relaxed structure and formation energy", "method": {"name": "r²SCAN+rVV10", "program": "dft", "known_error": "On compounds of Pa to Cm in our tests, with or without rVV10, it missed over 50 measured formation enthalpies by 0.07 to 0.08 eV per atom and 147 volumes by 2.2% on average. Its competing phases and elements may have used any of our builds. Put on one zero, their energies agreed within 0.13 meV per atom in nine of ten, but about one magnetic run in fifty ended in another state."}, "notes": ["A learned potential took the relaxation's first steps, and DFT finished it. No distortion of lower symmetry was looked for, except any that an order of spins or orbitals brings, so the crystal may be unstable against one.", "The values with spin–orbit coupling rest on a further run, with no atom moved. All the others leave it out. With Pa to Cm we haven't tested the coupling's effect on the formation energy against measurement, and it can differ much between functionals and between programs.", "The hull is built from a list of measured and predicted phases of these elements, in the same method. Most of those were relaxed by a learned potential and then loosely by DFT, which in a few left the potential's cell as it was.", "In our tests the cohesive energies of Th to Cm missed by up to 1 eV per atom.", "A label such as S1 counts that element's sites, in the structure's order.", "The formation energy is relative to bcc Li, fcc Ca, tetragonal Pa and orthorhombic S₈.", "Our list of phases has no other structure of this formula, so none was compared.", "Few compounds of Pa have been made, so a missing competing phase is likelier than usual.", "Protactinium has no stable isotope, so this crystal is radioactive.", "The gap in r²SCAN+rVV10 is typically 20 to 30% too narrow, by our tests.", "With spin–orbit coupling a gap in r²SCAN+rVV10 is usually too narrow, so it needn't be nearer the real one than the gap without."], "structure": {"cell": {"a": 7.812, "b": 8.121, "c": 11.122}, "sites": [["Li", "4e", 0, 0.25, 0.6457], ["Ca", "4c", 0.25, 0.25, 0.25], ["Pa", "4a", 0, 0, 0], ["S", "8h", 0, 0.006, 0.2317], ["S", "8i", 0.2275, 0.25, 0.9969]], "relaxed_in": "r²SCAN+rVV10", "before_relaxation": {"source": "a calculated one from the Alexandria database", "space_group": "Imma", "cell": {"a": 7.922, "b": 8.169, "c": 11.248}, "sites": [["Li", "4e", 0, 0.25, 0.6476], ["Ca", "4c", 0.25, 0.25, 0.25], ["Pa", "4a", 0, 0, 0], ["S", "8h", 0, 0.0068, 0.23], ["S", "8i", 0.2238, 0.25, 0.9972]]}}, "values": {"formation_energy_eV_per_atom": -1.9, "energy_above_hull_meV_per_atom": 46, "cohesive_energy_eV_per_atom": 5.19, "band_gap_eV": 1.87, "gap_is_direct": true, "least_direct_gap_eV": 1.87, "density_g_per_cm3": 3.82, "volume_Å3_per_atom": 25.2, "magnetic_order": "none", "formation_energy_with_spin_orbit_eV_per_atom": -1.91, "band_gap_with_spin_orbit_eV": 1.7, "least_direct_gap_with_spin_orbit_eV": 1.7, "dimensions_of_bonding": 3, "is_polar": false, "nearest_neighbours_Å": {"Li–S": 2.49, "Pa–S": 2.58, "Ca–S": 2.79}, "neighbours": {"Li": "4 S (2 at 2.49 and 2 at 2.65 Å) [LiS₄ tetrahedron, angles 107 to 113°]", "Ca": "6 S (4 at 2.79 and 2 at 2.82 Å) [CaS₆ octahedron, angles 83 to 97°]", "Pa": "6 S (2 at 2.58 and 4 at 2.70 Å) [PaS₆ octahedron, angles 82 to 98°]", "S1": "1 Li at 2.49 Å, 1 Pa at 2.58 Å and 2 Ca at 2.79 Å", "S2": "1 Li at 2.65 Å, 2 Pa at 2.70 Å and 1 Ca at 2.82 Å"}, "shortest_distances_of_other_pairs_Å": {"Ca–Ca": 3.91, "Ca–Pa": 3.96}, "lowest_mixture_of_other_formulas": [{"formula": "Li3PaS4", "space_group": "P2/c", "share_of_atoms": 0.381, "formation_energy_eV_per_atom": -1.688, "structure_is_from": "Alexandria"}, {"formula": "Pa2S5", "space_group": "C2/c", "share_of_atoms": 0.333, "formation_energy_eV_per_atom": -1.776, "structure_is_from": "Alexandria"}, {"formula": "CaS", "space_group": "Fm-3m", "share_of_atoms": 0.286, "formation_energy_eV_per_atom": -2.485, "structure_is_from": "the Materials Project"}], "energy_above_that_mixture_meV_per_atom": 46}, "notes_on_the_results": {"notes": ["Through its 4 S, Li shares corners with 6 Ca and 6 Pa. Through its 6 S, Ca shares edges with 2 Ca and 4 Pa, and corners with 6 Li. Through its 6 S, Pa shares edges with 4 Ca and 2 Pa, and corners with 6 Li.", "No moments survive from a start with parallel spins.", "The band gap is direct, at the zone-boundary point k = (0, 0, 1). Here k is in the reciprocal axes of the conventional cell."]}, "run_times": {"relaxation_and_ground_state": ["The learned potential PET-MAD, first guess at the structure, which DFT may not use (14 atoms): 12 s on 4 vCPUs (AMD EPYC).", "r²SCAN+rVV10 single point, 3 runs (14 atoms): from 8 s (16 k-points) to 14 s (5×5×5 k-mesh) on 4 vCPUs, summing to 35 s.", "r²SCAN+rVV10 relaxation (14 atoms, 3×3×3 k-mesh, 7 steps): 9 s on 16 vCPUs (Intel Xeon).", "r²SCAN+rVV10 single point with band energies (14 atoms, 3×3×3 k-mesh, bands at 54 k-points): 6 s on 16 vCPUs (Intel Xeon).", "r²SCAN+rVV10 single point with band energies (14 atoms, 3×3×3 k-mesh, bands at 8 k-points): 18 s on 4 vCPUs (Intel Xeon).", "r²SCAN+rVV10+SOC single point with band energies, 2 runs (14 atoms, 16 k-points): 14 s (with a search for the band edges over many further k-points) and 19 s (bands at 8 k-points) on 16 vCPUs (Intel Xeon).", "Together these used 17 vCPU-minutes."]}}